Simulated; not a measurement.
{"formula": "CsBiF6", "space_group": "R-3", "property": "point defect", "of": {"defect": "O on F's site"}, "method": {"name": "r²SCAN supercell at one k-point, searched from several starting structures in PBEsol, corrected for its size, and set against HSE06's band edges", "program": "VASP 6.6.1, with our DFT code for the band edges and the permittivity, and pydefect 0.10.1 for the correction", "known_error": "Twenty-four acceptors' levels were 0.26 eV from measured ones on average, and mostly too deep; formation energies were 0.5 eV off for Schottky and Frenkel pairs, nearly all in halides, and a like calculation of neutral oxygen vacancies was 0.8 eV off."}, "notes": ["Charges from +3 to −1 were calculated, in a supercell of 48 atoms whose images lie 9.6 Å apart. There, at one mean-value k-point, away from Γ, VASP relaxed 18 defect structures with PBEsol, and then, with r²SCAN, the best at each charge that the defect held. A relaxation stops, often at its first step in the second functional, once it is predicted to gain under 4 meV more in the first or 8 meV in the second, and that gain is counted. One that runs out of steps may have up to 50 meV left. The size correction (after Kumagai and Oba) uses a static permittivity of 5.0 to 5.3 by axis.", "Only the nearest neighbours are listed, so longer bonds may be left out.", "The remaining notes are on the crystal's structure and ground state.", "The gap of a halide in r²SCAN is typically 25 to 35% too narrow, by our tests."], "caution": "Some of these results are doubtful; see the notes after them.", "structure": {"cell": {"a": 7.975, "c": 8.173}, "sites": [["Cs", "3a", 0, 0, 0], ["Bi", "3b", 0, 0, 0.5], ["F", "18f", 0.0503, 0.2229, 0.6456]], "relaxed_in": "r²SCAN", "starting_structure": "a measured one from the Crystallography Open Database"}, "values": {"stable_charges": null, "transition_levels": null, "formation_energy_with_fermi_level_at_valence_band_top_eV": null, "formation_energy_with_fermi_level_in_mid_gap_eV": null}, "ground_state": {"method": "r²SCAN", "program": "our DFT code", "energy_above_hull_meV_per_atom": 0, "magnetic_order": "none"}, "notes_on_the_results": {"notes": ["The band edges are HSE06's, by our DFT code, 5.4 eV apart. Aligned by the mean electrostatic potential, HSE06's valence-band top lies 1.10 eV below r²SCAN's, and its conduction-band bottom 0.41 eV above r²SCAN's, whose gap is 3.89 eV with the supercell's settings. These values leave out spin–orbit coupling, which widens the ground state's gap by 0.02 eV. Unless it is said below, a deep level stays put while those edges move, so its depth changes by that edge's shift.", "The defect's levels aren't settled, since at a charge of +3 and +2 the whole cell rearranged. Started from the same rearrangement, the perfect supercell gains nothing that matters in PBEsol, so the rearrangement is the defect's own, and reaches too far for this cell.", "The study goes on without counting those runs of the defect, so none of the numbers below is settled. As the Fermi level rises through the gap, the defect's charge goes from +2 to +1, then 0, then −1. (+2/+1) lies 0.92 eV above the valence-band top and 4.48 eV below the conduction-band bottom. (+1/0) lies 2.02 eV above the valence-band top and 3.38 eV below the conduction-band bottom. (0/−1) lies 4.60 eV above the valence-band top and 0.80 eV below the conduction-band bottom. A missing state could only deepen the acceptor level.", "At a charge of −1, it has 1 Bi at 1.96 Å, where F had 1 Bi at 2.01 Å. At a charge of 0, with one unpaired electron and 92% of the atoms' spin on one O, it has 1 Bi at 2.09 Å, where F had 1 Bi at 2.01 Å. At a charge of +1, it has 1 F at 1.45 Å and 1 Bi at 2.19 Å, where F had 1 Bi at 2.01 Å, and lies 0.6 Å off the site, and one F atom has moved 1.1 Å towards the defect's site. At a charge of +2, with one unpaired electron and 80% of the atoms' spin on one O, it has 1 F at 1.35 Å, where F had 1 Bi at 2.01 Å (of which 1 Bi is now 2.56 Å away), and lies 0.6 Å off the site, and one F atom has moved 1.3 Å towards the defect's site.", "Formation energy, not settled: 3.17 eV with the Fermi level in mid-gap (0.23 eV at the valence-band top and 2.38 eV at the conduction-band bottom), under the conditions of growth that favour the defect most, with chemical potentials, counted from the elements at 0 K, of −1.10 eV for O and −1.32 eV for F, in equilibrium with O₂ gas at 1000 K and 1 bar, solid Cs₃BiF₈ from Alexandria and solid CsBi₃F₁₀ from Alexandria.", "At a charge of −1 the defect can capture a hole from the valence-band top, which frees 4.60 eV. Its luminescence isn't settled, since its levels aren't, so these numbers are only for information. The atoms then move, by 5.1 amu^½ Å in mass-weighted distance, and give 1.21 eV to phonons, so the emission peaks at 3.39 eV. Of that relaxation, 0.51 eV is the correction for the cell's size, mostly for the ions' polarisation beyond it. The motion and its forces are only those within the cell. By the forces that set off that motion, the phonons' mean energy is 51 meV, and so the Huang–Rhys factor is 24. That makes the band 0.59 eV wide at half its height in the cold, and 0.67 eV at 300 K. The two states' parabolas cross 2.4 eV up, which is the classical barrier to capture without light. Any error in HSE06's gap passes into these energies.", "At a charge of +3 and +2 at least one starting structure didn't settle, or rearranged the whole cell, and is left out.", "These further numbers aren't settled. States at a charge of +3 and +2 aren't counted, since the whole cell rearranged. If they are counted, then by r²SCAN's own states, at +3, +2, +1, 0 and −1, (+3/+1) lies 1.50 eV above the valence-band top, and the uncounted state at a charge of +2 misses being stable by 0.27 eV."]}, "run_times": {"this_property": ["Our DFT code, r²SCAN single point (8 atoms, 81 k-points): 3 s on 4 vCPUs (AMD EPYC 9R45).", "Our DFT code, HSE06 single point with band energies (8 atoms, 54 k-points, bands at 1 k-point): 17 s on 16 vCPUs (Intel Xeon).", "Our DFT code, r²SCAN single point with band energies (8 atoms, 128 k-points, bands at 4 k-points): 7 s on 4 vCPUs (Intel Xeon).", "Our DFT code, r²SCAN DFPT Γ-point phonons, permittivity and Born charges with their ground state (8 atoms, 81 k-points, further k-points of its own for the field's response): 14 s on 16 vCPUs (AMD EPYC).", "pydefect, finite-size charge corrections, 23 runs: 2 to 3 s each on 4 vCPUs, summing to 52 s.", "Its runs, timed or not, include those on the perfect crystal, and any on an element, but not those behind its hull of competing phases."]}}